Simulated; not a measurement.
{"formula": "MoSi2", "space_group": "P6_222", "property": "barrier to an atom's migration", "of": {"atom": "Si", "mechanism": "interstitial", "path": "the easiest"}, "method": {"name": "HSE06 in a supercell, on paths from nudged elastic bands in the learned potential PET-MAD", "program": "The DFT code, with UPET 0.3.1 and ASE 3.30 for the paths", "known_error": "In our tests on 21 barriers of charged defects in insulators, nearly all of them vacancies, HSE06 missed the measured one by 0.16 eV on average and was too low in 17, where r²SCAN missed by 0.13 eV; none of those defects was neutral."}, "notes": ["Those differ slightly, which adds to the error of any difference between the runs, and can by itself fail a check.", "The barrier is the least energy, above the lowest form of one isolated interstitial, at which the hops that were found join into an endless path. The energy to make the interstitial, its binding to other defects, and zero-point motion are left out.", "The supercell has 72 atoms and repeats every 9.2 Å, with the crystal's lattice held. The supercell is neutral, but its interstitial may pass charge to the crystal's bands, and a real one may be charged. The lattice is r²SCAN's, and HSE06's own could give another barrier.", "The potential's own values, the hops' lengths and the size corrections come from structures that the learned potential PET-MAD relaxed and DFT didn't. The potential was trained on r²SCAN.", "Each energy has its own size correction, for the strain between the defect and its periodic copies, which the potential finds in a cell of 288 atoms.", "HSE06 samples the supercell's whole zone with a mesh of 8 k-points.", "For such a defect a potential can be much farther from DFT than for a simple ion in a salt.", "Fixed settings of the search for hops, unless a run says otherwise: BFGS relaxes the defect's forms to 0.015 eV/Å or for 150 steps, whichever comes first. A band starts with 5 to 9 images between its ends, and has springs of 1 eV/Å² and the improved tangent. FIRE moves it to 0.3 eV/Å or for 25 steps, and then, with its top image climbing and looser limits for the others, to 0.04 eV/Å or for 80 steps. A band that passes a resting place is split there. A top image that hasn't settled is then moved on its own, by BFGS. A hop is given up if its ends relax to other places, if over 0.12 eV/Å is left on its top image, or if an atom jumps over 2.2 Å between images. In a larger cell BFGS relaxes each form and saddle to 0.01 eV/Å or for 110 steps, with a saddle kept from moving along its band. Any band still running 120 minutes into the search is stopped, and so is any relaxation at 180 minutes.", "Fixed settings of DFT's correction of a hop: it takes up to 10 quasi-Newton steps, which start from the potential's force constants and move no atom over 0.2 Å. They end once the next is predicted to change the energy by under 0.02 eV, or 0.06 after the last that is allowed, and that change is added. A saddle whose first forces reach 0.15 eV/Å (rms) is also tested by a step off it, if any step is left. HSE06 takes its own such steps after the semilocal functional's, from that one's geometry and force constants wherever it has settled the cell.", "The remaining notes are on the crystal's structure and ground state.", "A real form can lie above another if it is made at high pressure or temperature. DFT can also misrank two forms, as r²SCAN puts rutile above anatase, and hcp Co above bcc.", "In an intermetallic compound, boride, carbide or silicide of a transition metal, the gap in r²SCAN can be too wide as well as too narrow."], "caution": "Some of these results are doubtful; see the notes after them.", "structure": {"cell": {"a": 4.584, "c": 6.576}, "sites": [["Mo", "3c", 0.5, 0, 0], ["Si", "6i", 0.1639, 0.3278, 0]], "relaxed_in": "r²SCAN", "starting_structure": "a calculated one from the Materials Project"}, "values": {"barrier_eV": 0.79, "path_crosses_the_crystal": "in all three directions", "hops_calculated_in_DFT": [{"between": "form A and form B", "atoms_move_by_Å": [1.72, 1.7], "saddle_above_the_lowest_form_eV": 0.79}], "neighbours_of_the_atom_that_moves_farthest": {"at_the_limiting_saddle": "4 Si at 2.12 to 2.18 Å and 4 Mo at 2.54 to 2.67 Å", "nearest_other_atom_there": "Mo at 3.36 Å", "nearest_Si_when_it_is_on_its_lattice_site": "5 at 2.55 to 2.67 Å"}, "size_correction_in_the_barrier_eV": 0.0, "by_the_learned_potential_alone": {"barrier_eV": 0.61, "energies_along_the_limiting_hop_without_size_correction_eV": [0.0, 0.09, 0.35, 0.52, 0.61, 0.53, 0.44], "limiting_hop_bows_by_Å": 0.0}}, "ground_state": {"method": "r²SCAN", "program": "dft", "energy_above_hull_meV_per_atom": 30, "magnetic_order": "none"}, "notes_on_the_results": {"notes": ["As the potential relaxes it, without DFT, the interstitial can rest in several forms. Form A is at (0.00, 0.00, 0.17), with 4 Si at 2.17 Å and 4 Mo at 2.58 Å. Form B, which is 0.40 eV higher, is at (0.00, 0.50, 0.17), with 4 Si at 2.17 Å and 4 Mo at 2.51 Å.", "For comparison, r²SCAN by the DFT code puts the limiting saddle 0.76 eV above the same form of the interstitial, with the same correction for the cell's size, where HSE06 has 0.79.", "At the saddle the supercell has a filled level that doesn't lie clearly below the crystal's conduction band, so the interstitial itself may be charged. A band's carriers are described poorly by so few k-points, which can shift the barrier.", "The supercell's net moment is 0.0 μB with the interstitial at rest, and 0.4 at the saddle. Each was started from one pattern of spins, and other states of the spins or orbitals, which weren't searched, could shift the barrier.", "On the interstitial as r²SCAN had relaxed it, HSE06 found forces of 0.13 eV/Å (rms), and took 3 steps, which moved atoms by up to 0.05 Å. On the saddle as r²SCAN had relaxed it, HSE06 found forces of 0.13 eV/Å (rms), and took 1 step, which moved atoms by up to 0.07 Å.", "In the supercell the potential has 0.61 eV for the saddle that limits its own easiest path, and on the same structures, with no atom moved, a second potential, PET-OMat, has 0.53 eV.", "The search follows a limited number of forms and hops, and can miss a lower path. Of 6 candidate hops, 4 were followed to a saddle, and 2 of those proved to be several hops in a row.", "The remaining notes are on the crystal's structure and ground state.", "The crystal lies 30 meV per atom above another structure of this formula, a measured one (COD 1010282) in space group I4/mmm."]}, "run_times": {"this_property": ["HSE06 single point (9 atoms, 100 k-points): 16 s on 16 vCPUs (AMD EPYC).", "HSE06 single point (73 atoms, 2×2×2 k-mesh, spin-polarised): 1.8 min on 32 vCPUs (AMD EPYC).", "r²SCAN single point (9 atoms, 100 k-points): 6 s on 4 vCPUs (AMD EPYC).", "r²SCAN single point, 10 runs (73 atoms, 2×2×2 k-mesh, spin-polarised): 32 to 78 s each on 16 vCPUs (AMD EPYC), summing to 7.7 min.", "The learned potential PET-MAD, relaxations and nudged elastic bands for an interstitial's hops (73 atoms, at least 4 paths, minima and saddles relaxed again with 289 atoms): 7.8 min on 16 vCPUs (AMD EPYC).", "The learned potential PET-MAD, finite-difference Hessian to precondition DFT's steps, 2 runs (73 atoms): 61 to 71 s each on 4 vCPUs (AMD EPYC).", "HSE06 single point, 5 runs (73 atoms, 2×2×2 k-mesh, spin-polarised): 20 to 94 min each on 32 vCPUs, summing to 3.9 h.", "Together these used 130 vCPU-hours."]}}